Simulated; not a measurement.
{"formula": "Rb2Ac2HfS6", "space_group": "C2/m", "property": "Bader charges", "method": {"name": "r²SCAN+rVV10, with Bader's analysis of the density", "program": "our DFT code", "known_error": "In our tests on over 100 crystals, our DFT code's and VASP's mean charges of an element differed by 0.01 e in the median, and by about 0.3 e at most, in perchlorates, where our DFT code's match a calculation with all the electrons."}, "notes": ["A Bader charge is not an oxidation state: in a salt it's usually smaller, and in an alloy it also counts how the atoms share the space.", "Our own script averages the atoms' charges, and gives any maximum of the density on a bond between two like atoms of a non-metal or metalloid to those atoms.", "The values leave out spin–orbit coupling.", "The remaining notes are on the crystal's structure and ground state.", "The gap in r²SCAN+rVV10 is typically 20 to 30% too narrow, by our tests."], "structure": {"cell": {"a": 7.345, "b": 12.432, "c": 8.07, "beta": 107.66}, "sites": [["Rb", "4g", 0, 0.1717, 0], ["Ac", "4h", 0, 0.3349, 0.5], ["Hf", "2c", 0, 0, 0.5], ["S", "4i", 0.2226, 0, 0.3077], ["S", "8j", 0.212, 0.1483, 0.6921]], "relaxed_in": "r²SCAN+rVV10", "starting_structure": "a calculated one from the Alexandria database"}, "values": {"mean_charges_e": {"Rb": 0.82, "Ac": 2.06, "Hf": 2.29, "S": -1.34}, "mean_basin_volumes_Å3": {"Rb": 29.4, "Ac": 25.1, "Hf": 12.7, "S": 35.2}}, "ground_state": {"method": "r²SCAN+rVV10", "program": "our DFT code", "energy_above_hull_meV_per_atom": 73, "magnetic_order": "none"}, "notes_on_the_results": {"notes": ["The basins leave out 5% of the cell, where the density is under 0.001 electrons per bohr³."]}, "run_times": {"this_property": ["Our DFT code, r²SCAN+rVV10 single point with Bader charges (11 atoms, 5×5×5 k-mesh): 27 s on 16 vCPUs (Intel Xeon)."]}}